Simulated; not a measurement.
{"formula": "CuCd2GaTe4", "space_group": "I-42m", "property": "thermal expansion", "method": {"name": "the quasi-harmonic approximation to first order (Grüneisen's relation), by finite displacements in r²SCAN+rVV10", "program": "The DFT code for the forces and stresses, with our own scripts for the phonons and their sums", "known_error": "In our test of r²SCAN on 31 insulators without moments, mostly simple and all bonded in three dimensions, the mean coefficient near 300 K was typically 9% from the measured one, and nine in ten were within 20%, while the seven whose axes were compared, all uniaxial, were typically 1 × 10⁻⁶/K off along an axis and 4 at worst, which a crystal that expands more may exceed."}, "notes": ["The phonons are frozen waves at 3 special wavevectors, in supercells of up to 32 atoms, with the crystal pulled and pushed by up to 0.8%.", "The modes and the stiffness are kept as at 0 K, so above 300 K a real crystal's coefficient usually rises further than these do.", "The full quasi-harmonic approximation, which lets the crystal soften as it swells, tends to overshoot in insulators. Here the full approximation takes each frequency as a straight line in the strain. In our test on seven cubic crystals, a fifth to a third of its rise over the first-order value came from that simplification.", "The listed modes are at the volume of 0 K, and their Grüneisen parameters are for pressure from all sides. A single mode's is less sure than a group's, above all at a low frequency.", "Left out are defects, melting and other changes of phase, and any anharmonicity beyond the modes' shift with strain.", "A mean coefficient is over the directions, and at one temperature unless a range is named. The bulk moduli are Reuss's bound. Those at 0 and 300 K are the static lattice's at those temperatures' volumes, so they have only the softening that comes from swelling. The modes are grouped by frequency, and their Grüneisen parameters are weighted by heat capacity. Those, the thermal pressures and any compliances are at the volume of 0 K with zero-point motion, and the mean coefficient is the thermal pressure over three times the modulus there.", "Wavevectors q are in the reciprocal axes of the conventional cell.", "The values leave out spin–orbit coupling.", "The remaining notes are on the crystal's structure and ground state.", "r²SCAN+rVV10 puts Cu's and Ag's filled d levels too high, so such a compound's gap is typically 0.6 to 1.1 eV too narrow, and can close.", "With spin–orbit coupling a gap in r²SCAN+rVV10 is usually too narrow, so it needn't be nearer the real one than the gap without."], "structure": {"cell": {"a": 6.217, "c": 12.656}, "sites": [["Cu", "2a", 0, 0, 0], ["Cd", "4d", 0, 0.5, 0.25], ["Ga", "2b", 0, 0, 0.5], ["Te", "8i", 0.246, 0.246, 0.1125]], "relaxed_in": "r²SCAN+rVV10", "starting_structure": "a calculated one from the Materials Project"}, "values": {"mean_linear_expansion_at_300_K_1e-6_per_K": 7.6, "expansion_by_axis_at_300_K_1e-6_per_K": {"a": 9.1, "b": 9.1, "c": 4.7}, "thermal_pressure_by_axis_at_300_K_MPa_per_K": {"a": 1.1, "b": 1.1, "c": 1.1}, "compliances_at_0_K_per_TPa": {"S11 + S12": 19.0, "S13": -11.6, "S33": 29.1}, "mean_linear_expansion_by_temperature_1e-6_per_K": {"100 K": 4.7, "200 K": 7.1, "300 K": 7.6, "400 K": 7.8, "500 K": 7.9, "700 K": 8.0, "1000 K": 8.0, "1300 K": 8.1}, "mean_linear_expansion_from_300_to_1000_K_1e-6_per_K": 7.9, "fully_quasi_harmonic_expansion_at_300_K_1e-6_per_K": 8.0, "mean_gruneisen_parameter_at_300_K": 0.84, "mean_frequency_by_third_of_the_modes_cm-1": {"lowest": 46, "middle": 126, "highest": 173}, "gruneisen_parameter_by_third_of_the_modes": {"lowest": -0.8, "middle": 1.6, "highest": 1.8}, "part_of_mean_expansion_by_third_of_the_modes_1e-6_per_K": {"lowest": -2.6, "middle": 4.9, "highest": 5.3}, "thermal_pressure_at_300_K_MPa_per_K": 1.1, "zero_point_swelling_percent_of_volume": 0.33, "volume_at_300_K_Å3_per_atom": 30.81, "density_at_300_K_g_per_cm3": 5.85, "static_bulk_modulus_GPa": 49, "bulk_modulus_at_0_K_GPa": 48, "bulk_modulus_at_300_K_GPa": 47, "heat_capacity_at_constant_pressure_at_300_K_J_per_K_mol_atoms": 24.3, "specific_heat_at_300_K_J_per_g_K": 0.224, "calculated_wavevectors": [{"at": "q = (0, 0, 1/2)", "percent_of_zone": 25.0, "modes_as_cm-1_and_gruneisen_parameter": [[24, -1.1], [24, -1.1], [44, -1.6], [44, -1.6], [44, 1.5], [44, -1.1], [53, -1.1], [53, -1.1], [64, -1.0], [118, 1.5], [131, 1.7], [133, 1.4], [134, 1.9], [134, 1.9], [148, 1.7], [148, 1.7], [152, 2.5], [158, 2.5], [158, 2.5], [167, 1.6], [169, 1.8], [196, 1.54], [196, 1.54], [199, 1.25]]}, {"at": "q = (1/2, 0, 0)", "percent_of_zone": 50.0, "modes_as_cm-1_and_gruneisen_parameter": [[37, -1.5], [38, -1.3], [40, -0.9], [41, -0.8], [55, -0.3], [57, -0.1], [64, -0.1], [65, -0.3], [83, 1.6], [99, 1.3], [108, 1.3], [129, 1.5], [129, 1.9], [142, 1.7], [150, 2.4], [151, 2.0], [156, 2.2], [159, 1.8], [162, 1.7], [162, 2.2], [164, 2.0], [181, 1.58], [200, 1.49], [203, 1.41]]}, {"at": "q = (1/2, 1/2, 1/2)", "percent_of_zone": 25.0, "modes_as_cm-1_and_gruneisen_parameter": [[33, -1.7], [35, -1.6], [41, -1.5], [41, -1.5], [45, -1.0], [47, -0.2], [47, -0.2], [51, -0.6], [111, 1.0], [111, 0.9], [113, 1.2], [113, 1.2], [145, 2.2], [146, 1.8], [148, 1.7], [150, 1.8], [150, 2.6], [150, 2.6], [158, 2.2], [167, 1.9], [167, 1.9], [191, 1.44], [198, 1.51], [198, 1.51]]}]}, "ground_state": {"method": "r²SCAN+rVV10", "program": "dft", "energy_above_hull_meV_per_atom": 24, "magnetic_order": "none"}, "notes_on_the_results": {"notes": ["As a check, a set that samples the zone more coarsely (2 special wavevectors, in supercells of up to 16 atoms) gives a mean coefficient of 7.3 × 10⁻⁶/K and a mean Grüneisen parameter of 0.81, both at 300 K. Along an axis the two sets' coefficients differ by up to 0.5 × 10⁻⁶/K. Both sets were chosen by the learned potentials PET-OMAD and PET-MAD, which give 6.9 and 7.9 × 10⁻⁶/K for the mean coefficient at 300 K, on structures that the potentials relaxed and DFT didn't.", "In the coarser set of wavevectors, the Grüneisen parameters of the groups of modes differ by up to 0.12, and their mean frequencies by up to 1%.", "Modes with a negative Grüneisen parameter, which stiffen as the crystal swells, take 2.8 × 10⁻⁶/K from the mean coefficient, which is 27% of what the rest adds. In the coarser set that share is 29%. They lie at 42 cm⁻¹ on average, with 49% of their kinetic energy on Te.", "In DFT the crystal has no imaginary mode at the wavevectors that were calculated for these numbers, near the volume that zero-point motion gives it. It is stable throughout the zone in the learned potentials PET-OMAD, PET-MAD and PET-OMat, on structures that the potentials relaxed and DFT didn't.", "A separate calculation of its harmonic spectrum, by frozen waves, found no imaginary mode at its own wavevectors."]}, "run_times": {"this_property": ["The learned potential PET-OMAD, relaxation, and quasi-harmonic phonons in supercells (8-atom unit cell): 1.8 min on 4 vCPUs (AMD EPYC).", "The learned potential PET-MAD, relaxation, and quasi-harmonic phonons in supercells (8-atom unit cell): 3.0 min on 4 vCPUs (AMD EPYC).", "The learned potential PET-OMat, relaxation, and quasi-harmonic phonons in supercells (8-atom unit cell): 1.8 min on 4 vCPUs (AMD EPYC).", "r²SCAN+rVV10 single point, 14 runs (8 atoms, 200 k-points): 27 to 45 s each on 4 vCPUs (Intel Xeon), summing to 8.1 min.", "r²SCAN+rVV10 single point, 140 runs: from 26 s (16 atoms, 126 k-points) to 7.3 min (32 atoms, 72 k-points) on 16 vCPUs, summing to 4.5 h.", "Together these used 72 vCPU-hours."]}}